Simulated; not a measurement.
{"formula": "PbMoO4", "space_group": "I4_1/a", "property": "the optical frequencies, with the atoms that move in each", "method": {"name": "lattice dynamics at Γ, starting from the crystal as relaxed in LAK", "program": "VASP 6.6.1", "run_in": "LAK", "as_run": ["VASP calculated the vibrations at Γ from displacements in LAK, for the relaxed crystal."], "in_general": "The harmonic frequencies at the zone centre of the primitive cell are calculated in the ground state's own method and magnetic order, for a metal or an insulator. They leave out the longitudinal shift, anharmonicity and the rest of the zone, so they can't show that a crystal is stable. Against 15 or more crystals' measurements, r²SCAN's and HSE06's highest frequency was typically 2 or 3% off, more if soft. Our DFT code gives the force constants, or VASP the forces on displaced atoms, from which our own scripts take them. The scripts impose the crystal's symmetry and the acoustic sum rule, and find the modes."}, "notes": ["VASP calculated the vibrations at Γ from displacements in LAK, for the relaxed crystal."], "values": {"lowest_optical_vibration_at_Γ_in_cm⁻¹": 60, "highest_vibration_at_Γ_without_the_longitudinal_shift_in_cm⁻¹": 880}, "structure": {"origin_choice": 2, "cell": {"a": 5.511, "c": 12.254}, "sites": [["Pb", "4a", 0, 0.25, 0.125], ["Mo", "4b", 0, 0.25, 0.625], ["O", "16f", 0.1362, 0.0178, 0.7053]], "relaxed_in": "LAK", "starting_structure": "a measured one from the Crystallography Open Database"}, "notes_on_the_results": {"notes": ["Optical vibrations at Γ in cm⁻¹, each with the element that has the largest share of its kinetic energy: 60 (×2, 95% Pb), 66 (43% Pb), 72 (99% Pb), 82 (×2, 37% Pb), 83 (70% Mo), 110 (×2, 48% O), 110 (×2, 93% O), 172 (100% O), 189 (×2, 82% O), 211 (100% O), 267 (85% O), 305 (×2, 81% O), 317 (100% O), 318 (100% O), 354 (96% O), 359 (×2, 91% O), 368 (95% O), 385 (100% O), 743 (×2, 76% O), 751 (80% O), 752 (×2, 76% O), 769 (74% O), 877 (100% O), 880 (100% O). In a polar crystal these are the transverse frequencies.", "Each element's frequency in cm⁻¹, if one of its atoms moved in every primitive cell, all in step, with the other atoms held, as a root mean square over sites and directions: Pb 67, Mo 388 and O 473. The root mean square of all the frequencies at Γ, with the three acoustic ones as zero, is 418 cm⁻¹."]}, "run_times": {"this_calculation": ["VASP, LAK forces in one displaced cell for Γ phonons, 14 runs (12 atoms, 4×4×4 k-mesh): 99 s to 2.8 min each on 16 vCPUs, summing to 30 min."]}}